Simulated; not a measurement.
{"formula": "Sc2PdGe", "space_group": "Fm-3m", "property": "plasma frequency and Fermi velocity", "method": {"name": "r²SCAN", "program": "The DFT code and BoltzTraP2 26.3.1", "known_error": "In our tests on 28 metals, its plasma frequencies missed the measured ones by 13% in the median and were mostly too high, most of all in the magnets Fe and FeSn, at 1.7 and 2.6 times the measured."}, "notes": ["BoltzTraP2 interpolated the bands from 104 irreducible k-points. The sums over the Fermi surface are at 300 K, without spin–orbit coupling. The plasma frequency is Drude's, unscreened. All electrons are taken to have one mean free path λ, which isn't calculated. Correlations that make electrons heavier are left out."], "structure": {"cell": {"a": 6.638}, "sites": [["Sc", "8c", 0.25, 0.25, 0.25], ["Pd", "4a", 0, 0, 0], ["Ge", "4b", 0.5, 0.5, 0.5]], "relaxed_in": "r²SCAN", "starting_structure": "a calculated one from the Alexandria database"}, "values": {"plasma_frequency_eV": 4.2, "rms_fermi_velocity_1e5_m_per_s": 4.98, "resistivity_times_mean_free_path_1e-16_ohm_m2": 14.7}, "ground_state": {"method": "r²SCAN", "program": "dft", "energy_above_hull_meV_per_atom": 86, "magnetic_order": "none"}, "notes_on_the_results": {"notes": ["On their own k-mesh, these sums have 0.50 states per eV and atom at the Fermi level.", "The remaining notes are on the crystal's structure and ground state.", "Another structure of this formula, one from Alexandria in space group P2_1/m, lies 72 meV per atom below the crystal."]}, "run_times": {"this_property": ["r²SCAN single point with band energies, 3 runs (4 atoms, 9×9×9 k-mesh): from 7 s (bands at 104 k-points) to 12 s (bands at 320 k-points) on 4 vCPUs (Intel Xeon), summing to 27 s.", "BoltzTraP2, band interpolation and Boltzmann transport, 2 runs (4 atoms, 3 bands): 8 s (45 irreducible k-points) and 8 s (104 irreducible k-points) on 4 vCPUs (AMD EPYC).", "Together these used 2.9 vCPU-minutes."]}}